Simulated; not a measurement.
{"material": "amorphous SiO₂/largely crystalline HfO₂ with an oxide layer of 50% Al and 50% Na", "family": "dipole layers between amorphous silica and largely crystalline hafnia", "design": {"dopant": "Na", "codopant": "Al", "share": 50}, "added_cations_1e14_per_cm2": {"Al": 3.63, "Na": 3.63}, "method": "Learned potentials made this structure. NEP89 quenched the two films, and PET-MAD relaxed them, and then, with every mass set to 25 u, melted the middle of the stack at 5000 K, held it at 3200 K for 4.5 ps, cooled it to 1400 K in 9 ps and then to 100 K, and relaxed it. r²SCAN at 500 eV (PAW, Γ point, dipole correction) then relaxed it for up to 12 steps, towards 0.12 eV/Å. Atoms tagged 0 stayed where the potentials put them, and those tagged 2 moved as one body. The undoped stacks' and crystalline oxides' values were calculated beforehand in the DFT code, with the same PAW files. A threshold shift is the vacuum step of a blank, which is the same stack with a layer of HfO₂, less this stack's.", "check_against_measurements": "This method missed its check: for six elements, differences between mean shifts were 0.32 V off, where 0.25 was allowed and predicting no change gives 0.44. That supports a large change's direction, and not its size. The other quantities are unchecked. Measured with Al alone, in other stacks: +40 mV for each 10¹⁴/cm² (Suarez-Segovia et al., IEEE Electron Device Letters), and +0.12 V for 0.56 nm of its oxide (Zheng et al., IEEE Transactions on Electron Devices, 2022). No measured shift was compared for Na.", "limits": "There is no silicon channel, gate metal or fixed charge, and the layer was put at the interface by hand. The potentials have no explicit long-range electrostatics. PET-MAD's energies favour large dipoles more than r²SCAN's do, so it probably exaggerates differences between layers. The slab's free faces can set its gap. The melt's height is fixed by an assumed volume for each oxide, which the added thickness mostly repeats.", "note": "This is one small glass. Its step scatters from glass to glass by 0.6 to 1.2 V, depending on the layer, so only the mean of many is a prediction. A state's shares are as the DFT code divides it among the atoms, and another division would give other shares.", "zero_of_the_shifts": "The blank only adds HfO₂ to HfO₂, which should shift nothing, yet its vacuum step lies 0.26 ± 0.05 V from that of the stack with no layer, for an unknown cause. So the zero of these shifts is unsure by about that much, and those from the blank were mostly more negative than the measured ones.", "threshold_shift_of_all_cells_V": {"mean": -0.811, "standard_error": 0.077, "cells": 125, "mean_from_the_stack_with_no_layer": -0.545}, "r2SCAN": {"vacuum_step_hafnia_less_silica_eV": 0.393, "slab_gap_eV": 3.691, "highest_filled_state_shares": {"O": 0.95, "Si": 0.0, "Hf": 0.05, "Al": 0.0, "Na": 0.0}, "lowest_empty_state_shares": {"O": 0.67, "Si": 0.21, "Hf": 0.0, "Al": 0.0, "Na": 0.12}, "threshold_shift_V": -1.937, "largest_force_left_eV_per_angstrom": 0.087, "dopants": {"Al": {"effective_coordination_number": 4.17, "oxygen_bond_angstrom": 1.786, "share_of_its_oxygens_on_Si": 0.31, "share_of_its_oxygens_on_Hf": 0.75}, "Na": {"effective_coordination_number": 4.04, "oxygen_bond_angstrom": 2.358, "share_of_its_oxygens_on_Si": 0.62, "share_of_its_oxygens_on_Hf": 0.46}}, "Si_O_Si_bridges": 42, "oxygens_on_one_Si": 12, "O_O_bonds": 0}, "structure_from_the_learned_potentials": {"cell_angstrom": [10.5, 10.5, 28.0], "elements": "O Si Si Si O O O Si O O O O O O O Si O O Si Si O O Si O O Si O O Si O Si O Si O Si O O O Si O O O O O Si Si O O O Si O O O O Si O O Si O O O O O Si O Si O Si Si Si O O O O O Hf O Hf O O Hf Hf Hf Hf Hf O O O Hf O O O O Hf O Hf O O O O O O O O O O O O O Hf O Hf Hf O Hf Hf O O O O Hf Hf O O O Hf O O Hf O Hf Hf Hf O O O Hf O O O O Hf O O Al Na Na O Al Na O O Al O O O O Al Na O", "tags": "1110101001101010110001001000111010000111111011110110101010000101001110101111211111112121212222212212122212221221222111112111222111222211221221211111111111111111", "positions_angstrom": [[1.891, 7.193, 12.904], [7.454, 9.022, 10.354], [1.957, 8.514, 11.988], [6.634, 8.382, 7.432], [7.979, 1.97, 12.186], [3.826, 2.789, 8.746], [6.689, 9.973, 14.458], [9.465, 2.589, 8.199], [0.504, 2.255, 7.736], [10.233, 6.322, 14.205], [0.977, 8.296, 10.63], [0.215, 10.23, 7.693], [3.554, 8.702, 11.513], [9.564, 5.928, 6.012], [8.006, 0.004, 10.573], [0.152, 10.073, 6.058], [0.618, 3.332, 10.456], [7.487, 4.358, 11.487], [8.408, 1.641, 5.763], [4.251, 2.934, 7.207], [5.741, 6.997, 7.433], [8.264, 4.735, 15.816], [5.97, 5.375, 7.354], [7.142, 5.053, 6.291], [4.937, 6.461, 11.489], [5.689, 0.572, 6.025], [8.088, 7.968, 6.888], [10.138, 7.206, 8.322], [1.259, 1.979, 11.083], [3.02, 5.427, 17.15], [6.469, 3.966, 10.247], [8.391, 1.663, 7.397], [3.55, 3.479, 10.189], [6.766, 9.087, 8.874], [2.854, 0.858, 6.07], [1.548, 0.157, 5.398], [4.211, 0.313, 5.355], [1.24, 0.83, 9.922], [10.218, 7.44, 9.947], [6.511, 3.589, 17.31], [4.946, 3.934, 10.841], [6.27, 8.76, 11.42], [2.587, 4.838, 10.156], [4.683, 4.481, 6.908], [1.197, 5.914, 13.665], [4.993, 7.914, 12.046], [5.077, 8.024, 13.67], [9.215, 2.121, 9.723], [3.076, 2.492, 6.145], [7.855, 3.433, 12.901], [0.041, 5.922, 10.425], [6.43, 4.784, 8.79], [8.754, 8.011, 10.408], [9.149, 4.119, 7.803], [9.089, 3.303, 15.496], [2.651, 0.53, 7.68], [1.652, 9.754, 12.943], [9.586, 7.378, 6.789], [9.504, 0.503, 5.364], [8.792, 3.213, 5.364], [6.974, 1.133, 5.174], [2.89, 2.359, 11.175], [6.045, 9.573, 6.519], [7.972, 1.594, 10.613], [5.433, 1.809, 7.061], [8.686, 4.574, 6.309], [1.192, 4.789, 12.483], [5.367, 9.145, 14.84], [1.075, 4.799, 10.897], [1.196, 0.878, 8.314], [5.506, 8.424, 16.309], [10.424, 8.464, 5.892], [8.252, 2.737, 19.102], [5.026, 7.9, 19.086], [8.664, 5.354, 19.266], [3.728, 1.413, 15.72], [10.187, 1.347, 21.011], [1.482, 6.7, 17.714], [2.837, 0.369, 17.525], [1.441, 5.112, 19.087], [6.431, 1.623, 18.151], [10.088, 4.137, 18.712], [1.089, 1.438, 17.32], [6.906, 8.698, 18.146], [6.687, 5.126, 22.399], [1.22, 8.108, 19.164], [4.938, 9.078, 22.764], [4.796, 5.234, 18.882], [4.938, 7.71, 21.294], [10.286, 3.068, 16.638], [3.182, 3.875, 20.814], [6.686, 6.594, 21.005], [10.19, 3.875, 20.817], [10.186, 5.124, 22.402], [3.184, 1.346, 21.008], [8.212, 10.415, 15.604], [4.934, 3.828, 22.764], [1.439, 9.074, 22.765], [8.22, 8.399, 16.311], [10.186, 6.594, 21.009], [2.871, 2.984, 16.901], [1.439, 3.828, 22.776], [1.436, 1.017, 22.826], [8.436, 1.021, 22.825], [4.073, 10.145, 14.719], [8.433, 6.272, 22.823], [6.694, 3.873, 20.816], [4.938, 1.019, 22.818], [4.858, 2.563, 19.203], [4.937, 2.46, 21.293], [6.694, 9.123, 20.81], [4.763, 6.606, 17.302], [1.436, 7.709, 21.291], [1.435, 6.271, 22.823], [8.437, 7.711, 21.291], [3.183, 3.958, 18.718], [9.23, 3.51, 13.83], [9.769, 10.312, 14.478], [0.475, 7.832, 16.406], [7.664, 0.034, 17.63], [10.187, 10.371, 22.397], [3.628, 9.44, 18.713], [0.008, 10.493, 18.011], [8.178, 1.984, 15.678], [3.188, 6.595, 21.009], [6.689, 10.374, 22.395], [10.189, 9.124, 20.81], [5.386, 10.316, 18.658], [6.858, 4.749, 18.905], [8.63, 8.262, 19.104], [1.436, 2.462, 21.3], [8.439, 2.464, 21.298], [3.186, 10.371, 22.395], [8.442, 3.829, 22.775], [1.318, 2.55, 19.061], [10.274, 5.627, 17.288], [3.186, 5.123, 22.4], [6.69, 1.345, 21.006], [5.518, 1.404, 16.438], [4.938, 6.271, 22.826], [8.44, 9.078, 22.767], [9.353, 6.778, 15.946], [3.186, 9.123, 20.808], [3.822, 2.984, 14.533], [10.194, 9.1, 18.999], [3.737, 6.806, 9.688], [4.754, 4.83, 13.06], [1.583, 1.001, 15.286], [3.328, 4.339, 15.626], [3.802, 0.566, 12.536], [6.621, 3.723, 13.9], [5.03, 5.194, 15.686], [0.699, 0.487, 13.813], [0.678, 1.616, 12.485], [6.764, 6.523, 17.73], [6.724, 2.384, 9.914], [2.211, 5.376, 14.762], [6.504, 4.18, 15.634], [2.111, 8.988, 15.398], [3.147, 7.976, 17.352]]}, "structure_after_r2SCAN": {"cell_angstrom": [10.5, 10.5, 28.0], "elements": "O Si Si Si O O O Si O O O O O O O Si O O Si Si O O Si O O Si O O Si O Si O Si O Si O O O Si O O O O O Si Si O O O Si O O O O Si O O Si O O O O O Si O Si O Si Si Si O O O O O Hf O Hf O O Hf Hf Hf Hf Hf O O O Hf O O O O Hf O Hf O O O O O O O O O O O O O Hf O Hf Hf O Hf Hf O O O O Hf Hf O O O Hf O O Hf O Hf Hf Hf O O O Hf O O O O Hf O O Al Na Na O Al Na O O Al O O O O Al Na O", "tags": "1110101001101010110001001000111010000111111011110110101010000101001110101111211111112121212222212212122212221221222111112111222111222211221221211111111111111111", "positions_angstrom": [[1.847, 7.382, 12.687], [7.453, 9.058, 10.349], [1.933, 8.706, 11.791], [6.634, 8.382, 7.432], [7.948, 2.054, 12.155], [3.826, 2.789, 8.746], [6.627, 10.172, 14.095], [9.465, 2.589, 8.199], [0.504, 2.255, 7.736], [10.124, 6.537, 13.852], [0.962, 8.464, 10.442], [0.215, 10.23, 7.693], [3.527, 8.848, 11.297], [9.564, 5.928, 6.012], [8.011, 0.035, 10.568], [0.152, 10.073, 6.058], [0.622, 3.471, 10.286], [7.552, 4.427, 11.317], [8.408, 1.641, 5.763], [4.251, 2.934, 7.207], [5.741, 6.997, 7.433], [8.239, 4.974, 15.544], [5.97, 5.375, 7.354], [7.142, 5.053, 6.291], [4.839, 6.572, 11.31], [5.689, 0.572, 6.025], [8.088, 7.968, 6.888], [10.138, 7.206, 8.322], [1.194, 2.118, 10.987], [3.044, 5.679, 16.878], [6.464, 3.956, 10.201], [8.391, 1.663, 7.397], [3.547, 3.552, 10.157], [6.766, 9.087, 8.874], [2.854, 0.858, 6.07], [1.548, 0.157, 5.398], [4.211, 0.313, 5.355], [1.248, 0.889, 9.907], [10.21, 7.528, 9.919], [6.443, 3.854, 16.992], [4.954, 3.948, 10.816], [6.251, 8.814, 11.374], [2.623, 4.927, 10.037], [4.683, 4.481, 6.908], [1.128, 6.122, 13.458], [4.912, 8.014, 11.896], [4.936, 8.17, 13.511], [9.223, 2.132, 9.722], [3.076, 2.492, 6.145], [7.874, 3.575, 12.752], [0.078, 6.047, 10.434], [6.43, 4.784, 8.79], [8.745, 8.051, 10.394], [9.149, 4.119, 7.803], [9.074, 3.548, 15.254], [2.651, 0.53, 7.68], [1.639, 9.992, 12.679], [9.586, 7.378, 6.789], [9.504, 0.503, 5.364], [8.792, 3.213, 5.364], [6.974, 1.133, 5.174], [2.822, 2.479, 11.14], [6.045, 9.573, 6.519], [7.968, 1.62, 10.608], [5.433, 1.809, 7.061], [8.686, 4.574, 6.309], [1.292, 4.898, 12.377], [5.304, 9.389, 14.565], [1.12, 4.903, 10.8], [1.196, 0.878, 8.314], [5.474, 8.735, 16.05], [10.424, 8.464, 5.892], [8.214, 2.999, 18.745], [4.997, 8.169, 18.75], [8.64, 5.621, 18.94], [3.702, 1.693, 15.392], [10.163, 1.607, 20.661], [1.462, 6.943, 17.343], [2.83, 0.647, 17.201], [1.414, 5.385, 18.738], [6.409, 1.884, 17.812], [10.069, 4.424, 18.386], [1.069, 1.692, 17.031], [6.875, 8.97, 17.851], [6.663, 5.386, 22.05], [1.187, 8.349, 18.799], [4.914, 9.338, 22.414], [4.788, 5.517, 18.592], [4.915, 7.97, 20.944], [10.28, 3.337, 16.366], [3.159, 4.135, 20.464], [6.663, 6.853, 20.655], [10.166, 4.135, 20.467], [10.163, 5.384, 22.052], [3.161, 1.606, 20.658], [8.135, 10.638, 15.276], [4.91, 4.088, 22.414], [1.416, 9.334, 22.416], [8.156, 8.653, 15.985], [10.162, 6.854, 20.659], [2.847, 3.246, 16.583], [1.415, 4.087, 22.426], [1.412, 1.277, 22.476], [8.413, 1.281, 22.475], [4.03, 10.404, 14.404], [8.409, 6.532, 22.473], [6.67, 4.133, 20.466], [4.914, 1.279, 22.468], [4.825, 2.827, 18.852], [4.914, 2.72, 20.943], [6.67, 9.383, 20.461], [4.743, 6.879, 17.002], [1.412, 7.969, 20.941], [1.412, 6.531, 22.474], [8.414, 7.971, 20.942], [3.182, 4.218, 18.403], [9.264, 3.751, 13.601], [9.721, 10.423, 14.212], [0.434, 8.088, 16.037], [7.632, 0.287, 17.3], [10.163, 10.631, 22.047], [3.606, 9.706, 18.376], [-0.009, 10.745, 17.701], [8.194, 2.207, 15.394], [3.165, 6.855, 20.659], [6.665, 10.634, 22.046], [10.165, 9.383, 20.46], [5.355, 10.595, 18.339], [6.836, 5.021, 18.583], [8.615, 8.508, 18.757], [1.412, 2.722, 20.95], [8.415, 2.724, 20.948], [3.162, 10.63, 22.046], [8.418, 4.089, 22.425], [1.318, 2.811, 18.742], [10.233, 5.904, 16.954], [3.162, 5.383, 22.05], [6.667, 1.605, 20.656], [5.499, 1.651, 16.082], [4.915, 6.531, 22.476], [8.416, 9.337, 22.417], [9.31, 7.052, 15.625], [3.162, 9.382, 20.459], [3.754, 3.29, 14.223], [10.172, 9.34, 18.66], [3.602, 6.983, 9.542], [4.735, 4.994, 12.898], [1.541, 1.235, 15.004], [3.284, 4.612, 15.354], [3.84, 0.626, 12.213], [6.612, 3.904, 13.686], [4.994, 5.481, 15.345], [0.63, 0.661, 13.6], [0.468, 1.815, 12.325], [6.745, 6.782, 17.388], [6.71, 2.37, 9.88], [2.06, 5.678, 14.661], [6.472, 4.483, 15.36], [2.106, 9.269, 15.155], [3.119, 8.238, 17.01]]}, "run_times": ["melt and quench of 2 cells with the learned potential PET-MAD, 64 runs (160 atoms): 2,497 to 6,176 s each on 4 vCPUs (AMD EPYC, Intel Xeon).", "r²SCAN relaxation, 125 runs (160 atoms): 102 to 936 s each on 16 vCPUs (AMD EPYC, Intel Xeon).", "HSE06 single point, 4 runs (160 atoms): 386 to 855 s each on 16 vCPUs (AMD EPYC, Intel Xeon)."]}